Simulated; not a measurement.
{"formula": "Y3RhO", "space_group": "Cmcm", "property": "Bader charges", "method": {"name": "r²SCAN, with Bader's analysis of the density", "program": "our DFT code", "known_error": "In our tests on over 100 crystals, our DFT code's and VASP's mean charges of an element differed by 0.01 e in the median, and by about 0.3 e at most, in perchlorates, where our DFT code's match a calculation with all the electrons."}, "notes": ["Sites are numbered by element in the order of the structure's list, and are given only where an element's atoms differ by 0.05 e or more.", "A Bader charge is not an oxidation state: in a salt it's usually smaller, and in an alloy it also counts how the atoms share the space.", "Our own script averages the atoms' charges, and gives any maximum of the density on a bond between two like atoms of a non-metal or metalloid to those atoms.", "Electrons between the atoms, as in an electride, count as an atom's unless the density has a maximum there."], "caution": "The crystal's structure or ground state is in some doubt; see the notes after the results.", "structure": {"cell": {"a": 3.664, "b": 12.139, "c": 9.134}, "sites": [["Y", "4c", 0, 0.0655, 0.25], ["Y", "8f", 0, 0.3666, 0.0657], ["Rh", "4c", 0, 0.7444, 0.25], ["O", "4a", 0, 0, 0]], "relaxed_in": "r²SCAN", "starting_structure": "a calculated one from the Alexandria database"}, "values": {"mean_charges_e": {"Y": 1.44, "Rh": -2.67, "O": -1.56}, "charges_of_unlike_sites_e": {"Y1": 1.37, "Y2": 1.48}, "mean_basin_volumes_Å3": {"Y": 17.3, "Rh": 34.6, "O": 14.3}, "electrons_outside_the_atoms_per_formula_unit": 0.1}, "ground_state": {"method": "r²SCAN", "program": "our DFT code", "energy_above_hull_meV_per_atom": 82, "magnetic_order": "ferromagnetic", "kind_of_order_is_decided_in_this_method": false}, "notes_on_the_results": {"notes": ["The density has maxima away from the nuclei, whose 0.10 electrons per formula unit belong to no atom.", "The remaining notes are on the crystal's structure and ground state.", "The magnetic order is undecided, since a rougher run with opposed spins, which are slight within the atomic spheres, ended near or below parallel spins and wasn't followed up. DFT often gives a metal weak moments that the real one lacks, so this one's may not be real."]}, "run_times": {"this_property": ["Our DFT code, r²SCAN single point with Bader charges (10 atoms, 432 k-points, spin-polarised): 37 s on 16 vCPUs (AMD EPYC)."]}}